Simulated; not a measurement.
{"formula": "HfTiN2", "space_group": "P4/mmm", "property": "dilute substitutional solute", "of": {"solute": "Mn"}, "method": {"name": "r²SCAN supercell, relaxed in a fixed cell and corrected for its strain", "program": "dft", "known_error": "In pure non-magnetic metals, plain r²SCAN missed 22 measured heats of solution by 0.13 eV on average and up to 0.5, 32 changes of volume by 0.6 Å³ and up to 3.8, with transition metals' the worst, and 18 bindings with a vacancy by 0.07 eV and up to 0.2, and all three heats at saturation were 0.3 to 0.7 eV too high; no compound was checked."}, "notes": ["One atom of Mn took the place of one of Ti or Hf or N in a supercell of 68 atoms that repeats every 9.3 Å, and the atoms were relaxed in the fixed cell. Each of four unlike sites was calculated.", "No site between the atoms was calculated. Each relaxation kept its starting symmetry, so a lower form with less would have been missed. Zero-point motion and the entropy of vibrations are left out.", "An element's sites are numbered in the order in which the structure lists them.", "The values leave out spin–orbit coupling."], "values": {"replaces": "Ti", "heat_of_solution_from_its_element_eV": 0.03, "chemical_potential_of_the_replaced_atom_for_that_heat_from_its_element_eV": -2.13, "heat_of_solution_at_saturation_eV": 0.03, "change_of_volume_Å3_per_solute_atom": 1.7, "solute_moment_μB": 3.9}, "structure": {"cell": {"a": 3.116, "c": 4.395}, "sites": [["Hf", "1a", 0, 0, 0], ["Ti", "1d", 0.5, 0.5, 0.5], ["N", "1b", 0, 0, 0.5], ["N", "1c", 0.5, 0.5, 0]], "relaxed_in": "r²SCAN", "starting_structure": "an ordered model of a disordered alloy, made by putting other elements into a structure from the Materials Project or the Crystallography Open Database and relaxing it with the learned potential PET-OMat"}, "ground_state": {"method": "r²SCAN", "program": "dft", "energy_above_hull_meV_per_atom": 46, "magnetic_order": "none"}, "notes_on_the_results": {"notes": ["Its heat of solution on Ti is 0.03 eV, counted from antiferromagnetic δ-Mn (space group Im-3m, lower in r²SCAN than its usual form). That is for the growth of the host that favours the solute most, with a chemical potential, counted from the element at 0 K, of −2.13 eV for Ti, in equilibrium with solid TiN from the Materials Project and solid Hf₁₁N₁₂ from OQMD. It would be 0.48 eV on Hf, 4.32 eV on N1 and 5.87 eV on N2, in the growth that favours each. So those differences aren't site preferences. In a growth in which the host is poorest in Ti, the Mn prefers the site of Ti to that of Hf by 0.46 eV. In a growth in which the host is poorest in Hf, the Mn prefers the site of Ti to that of Hf by 0.46 eV. In a growth in which the host is poorest in N, the Mn prefers the site of Ti to that of Hf by 0.46 eV. None of the compounds of Mn that were calculated would form first in that growth, so the heat at saturation is the same. With little or no cost even then, it may dissolve far beyond the dilute limit, or form a compound that isn't listed. The host lies 46 meV per atom above its competing phases, which set the chemical potentials. Its own atoms' are on average that much higher, and one element's may be several times that, which would shift the heats.", "Relaxing moves the nearest atoms: 6 N by 0.05 Å outwards on average. By the cell's stress and the host's bulk modulus, each atom of Mn would swell the crystal by 1.7 Å³, or 16% of a mean atom's volume. The Mn has a moment of 3.93 μB. A real solute's may fluctuate or be screened, which this calculation can't show, and its size and heat depend on it. The cell has a net moment of 4.48 μB, along the solute's.", "The remaining notes are on the crystal's structure and ground state.", "Another structure of this formula, one from Alexandria in space group I4_1/amd, lies 6 meV per atom below the crystal."]}, "run_times": {"this_property": ["Choice of a supercell: 3 s on 16 vCPUs (Intel Xeon).", "r²SCAN single point (4 atoms, 3,570 k-points): 54 s on 4 vCPUs (Intel Xeon 6975P-C).", "r²SCAN single point, 10 runs: from 20 s (4 atoms, 3,570 k-points) to 9.2 min (68 atoms, 210 k-points, spin-polarised) on 16 vCPUs (AMD EPYC), summing to 35 min.", "r²SCAN relaxation in a fixed cell, 14 runs (68 atoms, 3×3×3 k-mesh): from 47 s (5 steps) to 7.1 min (spin-polarised, 6 steps) on 16 vCPUs, summing to 28 min.", "Together these used 17 vCPU-hours.", "Its runs, timed or not, include those on the perfect crystal, but not any shared ones behind its elements' energies and its competing phases."]}}